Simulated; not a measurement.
{"formula": "Mg3FeCr8O16", "space_group": "P1", "property": "orbital make-up of the electronic states", "method": {"name": "r²SCAN+U (U = 2.5 eV on Fe and 1 eV on Cr), with Löwdin's projections of the states", "program": "our DFT code", "known_error": "In our tests on eleven compounds of Cr to Ni, VASP's U, which acts on other orbitals than our DFT code's, gave the d states 1 to 9 points more of the valence edge, in one made the lowest empty state another band's, and moved the d states' centre up by up to 0.4 eV and the anion's p down by up to 0.6 in the five where those were compared, while another choice of orbitals often changes a share by 10 to 60% of itself."}, "notes": ["Our DFT code projects the states on free atoms' orbitals, made orthogonal by Löwdin's method, and our own script averages over energy, so counts and shares are approximate.", "A shell's centre is the mean energy of the middle 80% of its filled states, over all its element's atoms, and its marks are the means around their 10% and 90% points. Its count includes its share of the bonds, so a formally empty shell has one too.", "What a shell has below the lowest energy that is counted, as in the 2s bands of N, O and F, is left out, so its count can be short.", "Energies are from the valence-band top, and states are counted down to −12 eV. A shell may have gaps between its marks, so its centre is a mean and needn't be a level. Weight in a distant band can pull a mark far out, and the centre too.", "The U lowers the filled states of the shell that it acts on and raises the empty ones, so these figures depend on its size.", "The shares of the highest filled and the lowest empty state are means over any states that are degenerate with them. Those within 0.3 eV can differ, since a flatter band nearby can outweigh that state.", "The rest of the states lies in shells that aren't named, such as most elements' outer s, or in no orbital, as between the atoms. Most metals' empty p shells aren't projected on, so their neighbours' counts and shares take in part of that weight.", "The remaining notes are on the crystal's structure and ground state.", "In our tests on oxides, the gap in r²SCAN with a U missed measured ones by 0.5 eV on average, and was about as often too wide as too narrow.", "r²SCAN+U can choose the wrong magnetic order, or give one to a crystal that really has none.", "With a U, an order of the d orbitals can distort a crystal far more than it really does."], "caution": "The crystal's structure or ground state is in some doubt; see the notes after the results.", "values": {"filled_shells": {"Fe 3d": {"electrons_per_atom": 6.2, "centre_eV": -3.52, "lower_mark_eV": -6.3, "upper_mark_eV": -0.4}, "Cr 3d": {"electrons_per_atom": 4.1, "centre_eV": -2.94, "lower_mark_eV": -6.1, "upper_mark_eV": -1.1}, "O 2p": {"electrons_per_atom": 5.1, "centre_eV": -4.41, "lower_mark_eV": -6.3, "upper_mark_eV": -2.2}}, "shares_within_0.3_eV_of_the_valence_band_top_percent": {"Fe 3d": 81, "O 2p": 11, "Cr 3d": 7, "the rest": 1}, "shares_within_0.3_eV_of_the_conduction_band_bottom_percent": {"Cr 3d": 62, "Fe 3d": 15, "O 2p": 12, "the rest": 12}, "shares_of_the_highest_filled_state_percent": {"Fe 3d": 79, "O 2p": 13, "Cr 3d": 7, "the rest": 1}, "shares_of_the_lowest_empty_state_percent": {"Cr 3d": 65, "Fe 3d": 10, "O 2p": 9, "the rest": 16}}, "structure": {"cell": {"a": 5.885, "b": 5.918, "c": 10.215, "alpha": 89.81, "beta": 73.47, "gamma": 60.21}, "sites": [["Mg", "1a", 0, 0, 0], ["Mg", "1a", 0.0024, 0.5003, 0.4988], ["Mg", "1a", 0.7539, 0.6265, 0.8742], ["Fe", "1a", 0.7487, 0.1226, 0.3752], ["Cr", "1a", 0.3737, 0.813, 0.4382], ["Cr", "1a", 0.3752, 0.0623, 0.1853], ["Cr", "1a", 0.3764, 0.064, 0.6884], ["Cr", "1a", 0.3774, 0.3136, 0.9369], ["Cr", "1a", 0.3781, 0.5625, 0.1864], ["Cr", "1a", 0.3776, 0.5656, 0.6881], ["Cr", "1a", 0.8772, 0.0652, 0.6871], ["Cr", "1a", 0.8783, 0.5601, 0.1864], ["O", "1a", 0.1336, 0.7074, 0.5699], ["O", "1a", 0.135, 0.2067, 0.0661], ["O", "1a", 0.1381, 0.6585, 0.0662], ["O", "1a", 0.1387, 0.931, 0.7961], ["O", "1a", 0.1401, 0.1597, 0.5666], ["O", "1a", 0.1414, 0.4289, 0.2947], ["O", "1a", 0.161, 0.4213, 0.8055], ["O", "1a", 0.1619, 0.9182, 0.3049], ["O", "1a", 0.5929, 0.206, 0.069], ["O", "1a", 0.5937, 0.7086, 0.5683], ["O", "1a", 0.6096, 0.2005, 0.5815], ["O", "1a", 0.6128, 0.4695, 0.308], ["O", "1a", 0.6154, 0.6951, 0.0777], ["O", "1a", 0.6154, 0.9138, 0.304], ["O", "1a", 0.6166, 0.9683, 0.8082], ["O", "1a", 0.6195, 0.4201, 0.8071]], "relaxed_in": "r²SCAN+U (U = 2.5 eV on Fe and 1 eV on Cr)", "starting_structure": "a calculated one from the Materials Project"}, "ground_state": {"method": "r²SCAN+U", "program": "our DFT code", "energy_above_hull_meV_per_atom": 0, "magnetic_order": "antiferromagnetic"}, "notes_on_the_results": {"notes": ["The remaining notes are on the crystal's structure and ground state.", "The crystal's relaxation began in space group R3m with 28 atoms in the primitive cell, and didn't keep that symmetry.", "The electrons with a U may settle in several states, and this is the lowest that a search found in this cell."]}, "run_times": {"this_property": ["Our DFT code, r²SCAN+U single point with density of states (56 atoms, 45 k-points, 360-point k-mesh for the density of states, spin-polarised): 31 min on 16 vCPUs (AMD EPYC)."]}}